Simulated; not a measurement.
{"formula": "Na2MnCl4", "space_group": "Pbam", "property": "dielectric response", "method": {"name": "r²SCAN+U (U = 1.7 eV on Mn) finite displacements for the vibrations and the Born charges, by forces and Berry phases, and HSE06 perturbation theory for the electronic permittivity, at 0 K, in its magnetic order", "program": "dft", "known_error": "In our tests of this method on magnetic insulators in which HSE06 gave a value, most of them with a U, the electronic permittivity was typically 5% from the measured one (12 crystals, whose mean errors reached 10%), and the static one typically 7% (15, many measured at room temperature, whose mean errors reached 21%)."}, "notes": ["The indices and the reflectance, at normal incidence, hold well below the gap and above the vibrations, and the polarisability is by Clausius and Mossotti's relation. A single permittivity is a mean over directions, and the single index and the reflectance follow from the mean electronic permittivity. The principal indices are listed lowest first, and the birefringence is their spread.", "Tensors have x along a and y in the plane of a and b, and a Born tensor is that of the atom at its site's listed position, with a row for each direction of the field. An element's sites are numbered in the structure's order.", "The listed frequencies are harmonic, at Γ and transverse, with each degenerate set given once. Stability away from Γ wasn't calculated.", "The remaining notes are on the crystal's structure and ground state.", "A real form can lie above another if it is made at high pressure or temperature. DFT can also misrank two forms, as r²SCAN puts rutile above anatase, and hcp Co above bcc.", "In our tests on five chlorides and bromides, the gap in r²SCAN with a U was up to 1.5 eV too narrow.", "r²SCAN+U can choose the wrong magnetic order, or give one to a crystal that really has none."], "caution": "Some of these results are doubtful; see the notes after them.", "structure": {"cell": {"a": 6.918, "b": 11.899, "c": 3.845}, "sites": [["Na", "4g", 0.086, 0.319, 0], ["Mn", "2b", 0, 0, 0.5], ["Cl", "4g", 0.2405, 0.044, 0], ["Cl", "4h", 0.1223, 0.8018, 0.5]], "relaxed_in": "r²SCAN+U (U = 1.7 eV on Mn)", "starting_structure": "a measured one from the Crystallography Open Database"}, "values": {"static_permittivity": 7.55, "electronic_permittivity": 2.72, "ionic_permittivity": 4.83, "refractive_index": 1.65, "principal_refractive_indices": [1.626, 1.653, 1.667], "birefringence": 0.041, "reflectance_below_the_gap": 0.06, "electronic_polarisability_Å3_per_formula_unit": 13.8, "static_permittivity_tensor": [[6.43, 0, 0], [0, 8.73, 0], [0, 0, 7.48]], "electronic_permittivity_tensor": [[2.64, 0, 0], [0, 2.73, 0], [0, 0, 2.78]], "born_charges_e": [{"site": "Na", "mean": 1.15, "tensor": [[1.23, 0.06, 0], [0.13, 1.15, 0], [0, 0, 1.06]]}, {"site": "Mn", "mean": 2.23, "tensor": [[1.87, -0.15, 0], [-0.06, 2.21, 0], [0, 0, 2.61]]}, {"site": "Cl1", "mean": -1.17, "tensor": [[-1.22, -0.13, 0], [-0.17, -0.93, 0], [0, 0, -1.37]]}, {"site": "Cl2", "mean": -1.09, "tensor": [[-0.94, 0.15, 0], [0.12, -1.33, 0], [0, 0, -0.99]]}], "infrared_active_frequencies_cm-1": [57, 78, 86, 89, 109, 118, 144, 158, 168, 180, 183, 188, 191, 206, 207, 251, 265], "permittivity_that_each_adds": [0.43, 0.22, 0.06, 0.02, 0.8, 0.11, 0.33, 1.37, 0.01, 0.76, 0.07, 0.13, 0.07, 0.19, 0.15, 0.1, 0.0], "other_optical_frequencies_cm-1": [58, 58, 70, 96, 113, 116, 120, 125, 131, 131, 138, 138, 138, 164, 167, 183, 184, 188, 191, 208, 237, 241], "highest_polar_longitudinal_frequency_cm-1": 285}, "ground_state": {"method": "r²SCAN+U", "program": "dft", "energy_above_hull_meV_per_atom": 8, "magnetic_order": "antiferromagnetic", "kind_of_order_is_decided_in_this_method": false}, "notes_on_the_results": {"notes": ["Those differ slightly, which adds to the error of any difference between the runs, and can by itself fail a check.", "Perturbation theory here doesn't take r²SCAN with spin, so the electronic permittivity is HSE06's, on the same structure. The field's k-mesh was a little too coarse. So HSE06's response is corrected by half of the change that PBEsol+U shows from that mesh to a converged one, since HSE06's electronic permittivity changed by about that share in our tests. Uncorrected, the mean electronic permittivity is 2.70.", "Of the 4.83 that the ions add to the mean permittivity, 1.37 comes from the vibration at 158 cm⁻¹ (kinetic energy 52% Cl, 34% Mn and 14% Na), 0.80 from that at 109 cm⁻¹ (66% Na, 21% Cl and 13% Mn) and 0.76 from that at 180 cm⁻¹ (47% Na and 44% Cl). The lowest vibration that adds 0.1 or more is at 57 cm⁻¹ (56% Cl, 32% Mn and 13% Na), and adds 0.43. The polar vibrations' mean frequency, weighted by what each adds and taken over inverse squares, is 115 cm⁻¹.", "The lowest optical vibration's kinetic energy is 56% Cl, 32% Mn and 13% Na, and the highest one's 49% Mn and 48% Cl.", "The structure's symmetry forbids piezoelectricity.", "For comparison, the crystal was relaxed again and calculated wholly in PBEsol, with a U of 3.9 eV on Mn. Its volume there is 1.1% smaller. Its gap on the k-mesh is then 4.09 eV. That gives a mean electronic permittivity of 2.94 and a static one of 8.04, with the lowest vibration at 54 cm⁻¹. That relaxation, and any run in PBEsol with phonons or Berry phases, count in this record's times, but not in its values.", "The remaining notes are on the crystal's structure and ground state.", "The crystal lies 8 meV per atom above another structure of this formula, one from Alexandria in space group Cmmm.", "The magnetic order is undecided, since the lowest states are too close to rank with confidence.", "The gap depends on the order: in r²SCAN+U and on the same k-points, another state, with a net moment of 5.0 μB per formula unit, has a gap that is 0.11 eV narrower."]}, "run_times": {"this_property": ["r²SCAN+U finite-difference Γ-point phonons with their ground state (14 atoms, 30 k-points, spin-polarised): 2.3 min on 16 vCPUs (AMD EPYC).", "r²SCAN+U single point with Berry-phase polarisation, 8 runs (14 atoms, 48 k-points, spin-polarised): 20 to 32 s each on 4 vCPUs (AMD EPYC), summing to 3.6 min.", "r²SCAN+U single point with Berry-phase polarisation, 7 runs (14 atoms, 48 k-points, spin-polarised): 10 to 12 s each on 16 vCPUs (AMD EPYC), summing to 79 s.", "HSE06 single point (14 atoms, 8 k-points, spin-polarised): 19 s on 16 vCPUs (AMD EPYC).", "HSE06 DFPT permittivity and Born charges with their ground state (14 atoms, 8 k-points, spin-polarised): 12 min on 16 vCPUs (AMD EPYC).", "PBEsol+U single point (14 atoms, 30 k-points, spin-polarised): 8 s on 4 vCPUs (AMD EPYC).", "PBEsol+U single point, 2 runs (14 atoms, 120 k-points, spin-polarised): 10 to 14 s each on 16 vCPUs (AMD EPYC).", "PBEsol+U single point with band energies, 8 runs (14 atoms, 120 k-points, spin-polarised): from 10 s (bands at 17 k-points) to 23 s (bands at 87 k-points) on 16 vCPUs, summing to 1.9 min.", "PBEsol+U DFPT permittivity and Born charges with their ground state (14 atoms, 8 k-points, spin-polarised): 67 s on 4 vCPUs (AMD EPYC).", "PBEsol+U DFPT permittivity and Born charges with their ground state (14 atoms, 30 k-points, further k-points of its own for the field's response, spin-polarised): 27 s on 16 vCPUs (AMD EPYC).", "PBEsol+U relaxation (14 atoms, 30 k-points, spin-polarised, 5 steps): 7 s on 16 vCPUs (AMD EPYC).", "PBEsol+U DFPT Γ-point phonons, permittivity and Born charges with their ground state (14 atoms, 30 k-points, further k-points of its own for the field's response, spin-polarised): 45 s on 16 vCPUs (AMD EPYC).", "Together these used 5.6 vCPU-hours."]}}